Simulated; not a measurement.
{"formula": "BaMnSn2Br8", "space_group": "P-1", "property": "electric field gradients and quadrupole couplings", "method": {"name": "r²SCAN+U+rVV10 (U = 1.7 eV on Mn)", "program": "dft", "known_error": "In our tests on 74 crystals, none a known magnet or with a U, 83 quadrupole couplings lay typically 10% from the measured ones, but small ones can be far off, and in four salts with nearly degenerate d orbitals Fe's Mössbauer splittings were mostly 1.6 to 3 times too large."}, "notes": ["The gradients are for atoms at rest. Vzz is the tensor's principal value of largest size. A coupling is the size of eQVzz/h, for the isotope's tabulated quadrupole moment Q (Stone, IAEA, INDC(NDS)-0833, 2021). A site's number counts its element's sites in the structure's order.", "Spin–orbit coupling is left out, which can move the gradients at and beside Sn. In our tests it moved some heavy elements' by next to nothing, and Bi's in Bi₂Se₃ by over half.", "The gradients are those of the magnetic state, whose order, uneven filling of the orbitals or slight distortion can give a site a gradient or an asymmetry that the structure's symmetry forbids. Where it makes a site's atoms differ, the largest is given. An NQR line leaves out the hyperfine field of that order, which would split it.", "The remaining notes are on the crystal's structure and ground state.", "In our tests on five chlorides and bromides, the gap in r²SCAN with a U was up to 1.5 eV too narrow.", "r²SCAN+U+rVV10 can choose the wrong magnetic order, or give one to a crystal that really has none."], "caution": "Some of these results are doubtful; see the notes after them.", "structure": {"cell": {"a": 6.291, "b": 7.438, "c": 8.304, "alpha": 89.19, "beta": 104.77, "gamma": 94.8}, "sites": [["Ba", "1a", 0, 0, 0], ["Mn", "1b", 0, 0, 0.5], ["Sn", "2i", 0.5094, 0.5931, 0.2762], ["Br", "2i", 0.2203, 0.2274, 0.3399], ["Br", "2i", 0.3596, 0.042, 0.771], ["Br", "2i", 0.1378, 0.7223, 0.3615], ["Br", "2i", 0.251, 0.6098, -0.0358]], "relaxed_in": "r²SCAN+U+rVV10 (U = 1.7 eV on Mn)", "starting_structure": "a calculated one from the Alexandria database"}, "values": {"sites": {"Ba": {"Vzz_1e21_V_per_m2": -9.34, "asymmetry": 0.1, "isotope": "137Ba", "quadrupole_coupling_size_MHz": 53.3, "highest_NQR_line_MHz": 26.7}, "Mn": {"Vzz_1e21_V_per_m2": -1.84, "asymmetry": 0.91, "isotope": "55Mn", "quadrupole_coupling_size_MHz": 14.7, "highest_NQR_line_MHz": 3.93}, "Sn": {"Vzz_1e21_V_per_m2": -13.6, "asymmetry": 0.25}, "Br1": {"Vzz_1e21_V_per_m2": -18.4, "asymmetry": 0.91, "Vzz_axis": "at 89° to its shortest bond (to Mn)", "isotope": "79Br", "quadrupole_coupling_size_MHz": 137, "highest_NQR_line_MHz": 77.6}, "Br2": {"Vzz_1e21_V_per_m2": 13.5, "asymmetry": 0.85, "Vzz_axis": "at 65° to its shortest bond (to Mn)", "isotope": "79Br", "quadrupole_coupling_size_MHz": 101, "highest_NQR_line_MHz": 56.3}, "Br3": {"Vzz_1e21_V_per_m2": 23.0, "asymmetry": 0.09, "Vzz_axis": "towards a neighbouring Sn", "isotope": "79Br", "quadrupole_coupling_size_MHz": 172, "highest_NQR_line_MHz": 86.1}, "Br4": {"Vzz_1e21_V_per_m2": 21.9, "asymmetry": 0.68, "Vzz_axis": "towards a neighbouring Sn", "isotope": "79Br", "quadrupole_coupling_size_MHz": 164, "highest_NQR_line_MHz": 87.8}}}, "ground_state": {"method": "r²SCAN+U+rVV10", "program": "dft", "energy_above_hull_meV_per_atom": 59, "magnetic_order": "antiferromagnetic"}, "notes_on_the_results": {"notes": ["By Löwdin's projections, Br1's p orbital along the axis of Vzz holds 1.94 electrons, and the two across it 1.79 each on average; Br3's p orbital along the axis of Vzz holds 1.68 electrons, and the two across it 1.89 each on average; Br4's p orbital along the axis of Vzz holds 1.63 electrons, and the two across it 1.86 each on average. These counts move charge from anions to cations, so they compare only between sites with like neighbours, and to about 0.03 electron. In our tests such counts followed large changes of a gradient, but not always those of about 10%.", "Where the asymmetry is near 1, Vzz's sign and axis say little.", "The remaining notes are on the crystal's structure and ground state.", "The crystal's relaxation moved far from the starting structure."]}, "run_times": {"this_property": ["r²SCAN+U+rVV10 single point with electric field gradients (24 atoms, 56 k-points, spin-polarised): 98 s on 16 vCPUs (Intel Xeon).", "r²SCAN+U+rVV10 single point (24 atoms, 56 k-points, spin-polarised): 1.7 min on 16 vCPUs (Intel Xeon).", "Together these used 53 vCPU-minutes."]}}